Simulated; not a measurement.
{"formula": "CaMnF4", "space_group": "P4/nbm", "property": "band gap", "method": {"name": "HSE06, without phonons or spin–orbit coupling", "program": "dft"}, "notes": ["Excitations within a partly filled d shell can absorb light far below this gap.", "The remaining notes are on the crystal's structure and ground state.", "r²SCAN+U can choose the wrong magnetic order, or give one to a crystal that really has none."], "caution": "The crystal's structure or ground state is in some doubt; see the notes after the results.", "values": {"band_gap_eV": 6.12, "gap_type": "indirect", "valence_top_at": "X", "conduction_bottom_at": "Γ", "least_direct_gap_eV": 6.2, "least_direct_gap_at": "Γ", "sizes_of_the_largest_moments_within_atomic_spheres_μB": {"Mn": 4.24}}, "structure": {"origin_choice": 2, "cell": {"a": 5.39, "c": 5.301}, "sites": [["Ca", "2a", 0.25, 0.25, 0], ["Mn", "2d", 0.75, 0.25, 0.5], ["F", "8m", 0.0399, 0.9601, 0.251]], "relaxed_in": "r²SCAN+U (U = 1.7 eV on Mn)", "starting_structure": "a calculated one from the Alexandria database"}, "ground_state": {"method": "r²SCAN+U", "program": "dft", "energy_above_hull_meV_per_atom": 13, "band_gap_eV": 4.98, "magnetic_order": "antiferromagnetic"}, "notes_on_the_results": {"notes": ["The remaining notes are on the crystal's structure and ground state.", "The crystal's relaxation moved far from the starting structure.", "The crystal's relaxation began in space group Pnc2 with 12 atoms in the primitive cell, and ended within 0.03 Å of the higher symmetry of space group P4/nbm."], "on_the_method": {"known_error": "We have no test on such salts of divalent manganese, and in our tests on ten ionic halides without moments, to which it gave 4 to 6 eV, HSE06 was 1.1 to 2.6 eV narrower than the measured band gap."}}, "run_times": {"this_property": ["HSE06 single point with band energies (12 atoms, 36 k-points, bands at 6 k-points, spin-polarised): 32 s on 16 vCPUs (AMD EPYC)."]}}